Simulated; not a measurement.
{"formula": "SrRhRuO6", "space_group": "P312", "property": "magnetocrystalline anisotropy and orbital moments", "method": {"name": "r²SCAN with spin–orbit coupling, in the projected form, by second variation, and then self-consistently", "program": "dft", "known_error": "Our tests hardly cover such a crystal, and so don't give its error. r²SCAN has no unique form for spins that can tilt. On 60 random magnets with small cells, in the DFT code but with older PAW data and coarser k-meshes, the spin–orbit part in its multicollinear form, which we trust less, differed from the projected form's by a median of 21%, and had the other sign for 6."}, "notes": ["With 4d and 5d ions we have set three insulators against measurements, whose sizes are uncertain by a factor of two or three. For SrRu₂O₆ and NaOsO₃ r²SCAN gave the measured easy axis, but a smaller size, by up to about five times, or fifteen with canting left out. For (NH₄)₂ReF₆, with rubidium standing in for its ammonium, it gave about twice the size that a powder's susceptibility suggests, and the other sign.", "The anisotropy is for 0 K, and includes the dipolar energy. We haven't tested the orbital moments against measurements.", "The remaining notes are on the crystal's structure and ground state.", "The ground state leaves out spin–orbit coupling, which is strong on Rh and Ru, and can change or remove the moments, and with them the order and any gap.", "r²SCAN can choose the wrong magnetic order, or give one to a crystal that really has none."], "caution": "The crystal's structure or ground state is in some doubt; see the notes after the results.", "values": {"anisotropy_constant_MJ_per_m3": -1.93, "anisotropy_energy_meV_per_magnetic_atom": -0.74, "easy_plane_at_right_angles_to": "c", "direction_is_clear_of_the_known_error": null, "orbital_moments_μB": {"spins along c": {"Rh": 0.041, "Ru": -0.028, "O": -0.002}, "spins along [1 −1 0]": {"Rh": 0.068, "Ru": -0.026, "O": -0.003}}}, "structure": {"cell": {"a": 5.214, "c": 5.233}, "sites": [["Sr", "1a", 0, 0, 0], ["Rh", "1d", "1/3", "2/3", 0.5], ["Ru", "1f", "2/3", "1/3", 0.5], ["O", "6l", 0.3868, 0.0049, 0.2975]], "relaxed_in": "r²SCAN", "starting_structure": "a calculated one from the Alexandria database"}, "ground_state": {"method": "r²SCAN", "program": "dft", "energy_above_hull_meV_per_atom": 28, "magnetic_order": "antiferromagnetic"}, "notes_on_the_results": {"notes": ["In the calculated order, spins are opposed in all of the Rh–Ru pairs at 3.01 Å. The real crystal's pattern can be another.", "These values may be far off, even in sign, since it is an insulator whose Rh has 3 of one spin's d orbitals, and 1 of the other's, over 80% full. If its 4d or 5d ion has four d electrons, as its orbitals' occupations suggest, spin–orbit coupling may really cancel the moment.", "Spin–orbit coupling is added to the collinear state by second variation, and then self-consistently. In r²SCAN the spin moments within atomic spheres are Rh ±0.59, Ru ±1.16 μB. The magnetic atoms are taken to be those of Rh and Ru. Without spin–orbit coupling, and on a rough k-mesh, the gap is about 0.3 eV. With the coupling, the narrowest in the self-consistent runs is 0.15 eV.", "The spins come out lying in the plane at right angles to c. Along c they cost 0.74 meV per magnetic atom more, so K = −1.93 MJ/m³, to within about 0.08 from the k-points and their smearing.", "In meV per magnetic atom, the energy along [1 −1 0] less that along c is made of −0.77 from spin–orbit coupling in second variation, +0.03 from making it self-consistent and +0.00 from the dipolar fields between the atoms (without a sample's shape). Half the change in each element's spin–orbit energy is Sr −0.01, Rh −1.32, Ru +0.39, O −0.01. That splits what two elements cause together equally between them, and would add up to the first part if second order were exact.", "Orbital moments are means over a site's atoms, projected on orthogonalised (Löwdin) atomic orbitals, in second variation, and positive where parallel to the atom's spin.", "The dipolar part is summed over the spin density of the run without spin–orbit coupling. It leaves out each atom's field on itself, taking an atom to be all the points that lie nearest to it.", "In its projected form, r²SCAN sees the spin density only along the direction that is being tested, so a tilt of the spins away from that direction has no exchange field.", "The finest k-mesh has 600 points, with a smearing of 0.05 eV. The directions are compared by their free energies at that smearing. The PAW data and the cutoff, of 594 eV, are the defaults of the DFT code.", "The remaining notes are on the crystal's structure and ground state.", "Without a U, the gap in r²SCAN of a compound with moments on an open d shell can be several times too narrow."]}, "run_times": {"this_property": ["r²SCAN single point (18 atoms, 75 k-points, spin-polarised): 7 s on 16 vCPUs (Intel Xeon).", "NumPy and SciPy, dipolar sum over the spin density: 4 s on 16 vCPUs (Intel Xeon).", "r²SCAN single point with force-theorem magnetic anisotropy, continued from the converged state (18 atoms, 75 k-points, 600-point k-mesh for the non-self-consistent bands, spin-polarised): 66 s on 16 vCPUs (Intel Xeon).", "r²SCAN+SOC single point, 2 runs (18 atoms, 600 k-points, non-collinear): 61 s to 2.5 min each on 16 vCPUs (Intel Xeon).", "Together these used 77 vCPU-minutes."]}}